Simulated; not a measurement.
{"formula": "SrGeSeO6", "space_group": "P-31c", "property": "refractive index and optical absorption", "method": {"name": "r²SCAN by independent particles, moved to HSE06's gap, without excitons, local fields, phonons or spin–orbit coupling", "program": "dft", "known_error": "In our tests on 54 crystals with direct gaps over 1.2 eV, it missed the refractive index measured below the gap by 3% on average, while Abbe numbers were about a quarter too high, and absorption near the edge was often only half the measured."}, "notes": ["The remaining notes are on the crystal's structure and ground state.", "The gap in r²SCAN is typically 20 to 30% too narrow, by our tests."], "structure": {"cell": {"a": 4.904, "c": 10.881}, "sites": [["Sr", "2b", 0, 0, 0], ["Ge", "2c", "1/3", "2/3", 0.25], ["Se", "2d", "2/3", "1/3", 0.25], ["O", "12i", 0.0132, 0.3884, 0.6545]], "relaxed_in": "r²SCAN", "starting_structure": "a calculated one from the Alexandria database"}, "values": {"refractive_index_at_long_wavelengths": 1.8, "electronic_permittivity": 3.25, "refractive_index_at_589_nm": 1.83, "refractive_index_at_589_nm_by_polarisation": {"across c": 1.84, "along c": 1.8}, "birefringence_at_long_wavelengths": 0.04, "birefringence_at_589_nm": 0.044, "abbe_number": 49, "onset_of_direct_absorption_at_1_per_μm_eV": 5.21, "onset_above_band_gap_eV": 0.34, "onset_of_direct_absorption_at_10_per_μm_eV": 5.67, "direct_absorption_at_589_nm_per_μm": 0, "efficiency_of_an_ideal_solar_cell_0.5_μm_thick_by_direct_absorption_percent": 0.0}, "ground_state": {"method": "r²SCAN", "program": "dft", "energy_above_hull_meV_per_atom": 112, "magnetic_order": "none"}, "notes_on_the_results": {"notes": ["Every transition is moved up by 1.26 eV, which makes the least direct gap 4.96 eV, as in HSE06. The band gap in HSE06 is 4.87 eV, and without phonons nothing is absorbed between the two.", "The transition across r²SCAN's least direct gap, at Γ, is weak: its Kane energy 2|p|²/m is 0.08 eV, as a mean over polarisations (0.13 across c and 0.00 along c). That is summed over the 2 transitions within about 0.03 eV of the lowest. The first transition at that point whose mean Kane energy is 1 eV or more lies 0.40 eV higher.", "Some polarisation reaches 1 per μm at 5.17 eV, and at 5.32 eV all of them do, a spread of 0.14 eV. By axis, it is first reached at 5.17 eV across c and 5.32 eV along c.", "Up to 12 eV, the mean ε₂, smoothed by 0.1 eV, has peaks of 1.8 at 6.5 eV, 3.9 at 9.4 eV and 7.1 at 11.2 eV.", "The onsets share the error of HSE06's gap. In our tests on crystals other than halides to which it gave 4 to 6 eV, HSE06 missed 14 measured band gaps by 0.4 eV on average, nearly always too narrow, and 28 edges of absorption by as much, either way."]}, "run_times": {"this_property": ["HSE06 single point with band energies (18 atoms, 32 k-points, bands at 1 k-point): 16 s on 16 vCPUs (AMD EPYC).", "r²SCAN single point with independent-particle optics (18 atoms, 108 k-points, 137 bands, k·p interpolation between the k-points): 46 s on 4 vCPUs (AMD EPYC).", "r²SCAN single point with independent-particle optics (18 atoms, 108 k-points, 1 k-point for the optics, 41 empty bands): 13 s on 4 vCPUs (AMD EPYC).", "Together these used 8.2 vCPU-minutes."]}}